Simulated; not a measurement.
{"formula": "Ga2Ge2O7", "space_group": "P2_1/c", "property": "shifts of the vibrations at Γ with pressure", "method": {"name": "harmonic modes at Γ, from force constants by perturbation theory in r²SCAN, in cells with 2% less and more volume, with the shape and atoms relaxed", "program": "The DFT code, with our own scripts for the modes and their slopes", "known_error": "In our tests on 14 insulators without moments, half of 62 measured slopes, all under 10 cm⁻¹ per GPa, were met within 0.4, and nine in ten within 1.1."}, "notes": ["A Grüneisen parameter is −d ln ν/d ln V, and a slope is that times the frequency over the bulk modulus, both at zero pressure and 0 K.", "In our tests, two codes' Grüneisen parameters differed by up to 0.15 for lines above 170 cm⁻¹, and mostly by up to 0.4 for those from 90 to 150, and none under 90 was compared. For a line near 90 cm⁻¹ that pressure softens fast, they were −5.9 and −4.4.", "Polar modes are taken at their transverse frequencies.", "The cell's angles change too, so the axes' changes needn't add up to the volume's.", "Wavevectors q are in the reciprocal axes of the conventional cell.", "The remaining notes are on the crystal's structure and ground state.", "The gap in r²SCAN is typically 20 to 30% too narrow, by our tests."], "caution": "Some of these results are doubtful; see the notes after them.", "values": {"highest_mode_slope_cm-1_per_GPa": 7.3, "highest_mode_gruneisen_parameter": 0.79, "least_gruneisen_parameter_of_modes_from_50_cm-1": -10.8, "modes": [{"frequency_cm-1": 62, "symmetry": "Bu", "allowed_in": "infrared", "gruneisen_parameter": -10.8, "slope_cm-1_per_GPa": -5.9, "kinetic_energy_and_motion": "O 90%"}, {"frequency_cm-1": 67, "symmetry": "Au", "allowed_in": "infrared", "gruneisen_parameter": -8.6, "slope_cm-1_per_GPa": -5.1, "kinetic_energy_and_motion": "O 86%"}, {"frequency_cm-1": 81, "symmetry": "Ag", "allowed_in": "Raman", "gruneisen_parameter": -1.2, "slope_cm-1_per_GPa": -0.8, "kinetic_energy_and_motion": "Ga 48%, Ge 33%, O 19%"}, {"frequency_cm-1": 94, "symmetry": "Au", "allowed_in": "infrared", "gruneisen_parameter": -1.7, "slope_cm-1_per_GPa": -1.4, "kinetic_energy_and_motion": "Ge 50%, O 41%"}, {"frequency_cm-1": 97, "symmetry": "Ag", "allowed_in": "Raman", "gruneisen_parameter": -0.5, "slope_cm-1_per_GPa": -0.4, "kinetic_energy_and_motion": "Ga 74%, O 21%"}, {"frequency_cm-1": 111, "symmetry": "Bu", "allowed_in": "infrared", "gruneisen_parameter": -1.4, "slope_cm-1_per_GPa": -1.4, "kinetic_energy_and_motion": "O 60%, Ga 24%, Ge 17%"}, {"frequency_cm-1": 132, "symmetry": "Au", "allowed_in": "infrared", "gruneisen_parameter": 0.3, "slope_cm-1_per_GPa": 0.4, "kinetic_energy_and_motion": "O 62%, Ga 33%"}, {"frequency_cm-1": 135, "symmetry": "Bg", "allowed_in": "Raman", "gruneisen_parameter": -0.4, "slope_cm-1_per_GPa": -0.5, "kinetic_energy_and_motion": "O 68%, Ge 29%"}, {"frequency_cm-1": 139, "symmetry": "Ag", "allowed_in": "Raman", "gruneisen_parameter": -0.1, "slope_cm-1_per_GPa": -0.2, "kinetic_energy_and_motion": "O 55%, Ge 35%"}, {"frequency_cm-1": 150, "symmetry": "Bg", "allowed_in": "Raman", "gruneisen_parameter": 1.1, "slope_cm-1_per_GPa": 1.5, "kinetic_energy_and_motion": "Ga 87%"}, {"frequency_cm-1": 161, "symmetry": "Au", "allowed_in": "infrared", "gruneisen_parameter": -0.6, "slope_cm-1_per_GPa": -0.9, "kinetic_energy_and_motion": "O 84%"}, {"frequency_cm-1": 165, "symmetry": "Bu", "allowed_in": "infrared", "gruneisen_parameter": 0.4, "slope_cm-1_per_GPa": 0.6, "kinetic_energy_and_motion": "Ge 50%, O 46%"}, {"frequency_cm-1": 169, "symmetry": "Ag", "allowed_in": "Raman", "gruneisen_parameter": 0.2, "slope_cm-1_per_GPa": 0.3, "kinetic_energy_and_motion": "Ga 49%, O 35%, Ge 16%"}, {"frequency_cm-1": 181, "symmetry": "Bu", "allowed_in": "infrared", "gruneisen_parameter": 0.38, "slope_cm-1_per_GPa": 0.6, "kinetic_energy_and_motion": "O 59%, Ga 33%"}, {"frequency_cm-1": 188, "symmetry": "Au", "allowed_in": "infrared", "gruneisen_parameter": 0.71, "slope_cm-1_per_GPa": 1.2, "kinetic_energy_and_motion": "Ga 54%, O 31%, Ge 16%"}, {"frequency_cm-1": 193, "symmetry": "Bg", "allowed_in": "Raman", "gruneisen_parameter": 0.47, "slope_cm-1_per_GPa": 0.8, "kinetic_energy_and_motion": "Ga 72%, O 26%"}, {"frequency_cm-1": 205, "symmetry": "Au", "allowed_in": "infrared", "gruneisen_parameter": 0.39, "slope_cm-1_per_GPa": 0.7, "kinetic_energy_and_motion": "Ge 52%, Ga 36%"}, {"frequency_cm-1": 205, "symmetry": "Bu", "allowed_in": "infrared", "gruneisen_parameter": 0.45, "slope_cm-1_per_GPa": 0.8, "kinetic_energy_and_motion": "O 46%, Ga 38%, Ge 16%"}, {"frequency_cm-1": 210, "symmetry": "Bg", "allowed_in": "Raman", "gruneisen_parameter": 0.71, "slope_cm-1_per_GPa": 1.3, "kinetic_energy_and_motion": "Ge 48%, Ga 39%"}, {"frequency_cm-1": 244, "symmetry": "Bu", "allowed_in": "infrared", "gruneisen_parameter": 0.29, "slope_cm-1_per_GPa": 0.6, "kinetic_energy_and_motion": "O 45%, Ga 40%, Ge 15%"}, {"frequency_cm-1": 258, "symmetry": "Bg", "allowed_in": "Raman", "gruneisen_parameter": 0.66, "slope_cm-1_per_GPa": 1.5, "kinetic_energy_and_motion": "Ge 43%, O 39%, Ga 18%"}, {"frequency_cm-1": 265, "symmetry": "Bu", "allowed_in": "infrared", "gruneisen_parameter": -0.21, "slope_cm-1_per_GPa": -0.5, "kinetic_energy_and_motion": "O 78%, Ge 18%"}, {"frequency_cm-1": 267, "symmetry": "Ag", "allowed_in": "Raman", "gruneisen_parameter": 0.49, "slope_cm-1_per_GPa": 1.2, "kinetic_energy_and_motion": "O 50%, Ge 25%, Ga 25%"}, {"frequency_cm-1": 284, "symmetry": "Au", "allowed_in": "infrared", "gruneisen_parameter": -0.06, "slope_cm-1_per_GPa": -0.1, "kinetic_energy_and_motion": "O 73%, Ge 22%"}, {"frequency_cm-1": 295, "symmetry": "Au", "allowed_in": "infrared", "gruneisen_parameter": 0.16, "slope_cm-1_per_GPa": 0.4, "kinetic_energy_and_motion": "O 39%, Ga 31%, Ge 29%"}, {"frequency_cm-1": 297, "symmetry": "Ag", "allowed_in": "Raman", "gruneisen_parameter": 0.6, "slope_cm-1_per_GPa": 1.6, "kinetic_energy_and_motion": "O 76%, Ge 18%"}, {"frequency_cm-1": 308, "symmetry": "Ag", "allowed_in": "Raman", "gruneisen_parameter": 1.21, "slope_cm-1_per_GPa": 3.3, "kinetic_energy_and_motion": "O 45%, Ga 28%, Ge 27%"}, {"frequency_cm-1": 313, "symmetry": "Bg", "allowed_in": "Raman", "gruneisen_parameter": 0.78, "slope_cm-1_per_GPa": 2.2, "kinetic_energy_and_motion": "O 69%, Ge 27%"}, {"frequency_cm-1": 325, "symmetry": "Au", "allowed_in": "infrared", "gruneisen_parameter": 0.87, "slope_cm-1_per_GPa": 2.5, "kinetic_energy_and_motion": "Ga 42%, O 35%, Ge 23%"}, {"frequency_cm-1": 329, "symmetry": "Bu", "allowed_in": "infrared", "gruneisen_parameter": 1.13, "slope_cm-1_per_GPa": 3.3, "kinetic_energy_and_motion": "Ga 43%, O 36%, Ge 21%"}, {"frequency_cm-1": 330, "symmetry": "Bg", "allowed_in": "Raman", "gruneisen_parameter": 1.36, "slope_cm-1_per_GPa": 4.0, "kinetic_energy_and_motion": "O 56%, Ga 28%, Ge 15%"}, {"frequency_cm-1": 350, "symmetry": "Ag", "allowed_in": "Raman", "gruneisen_parameter": 0.91, "slope_cm-1_per_GPa": 2.8, "kinetic_energy_and_motion": "O 55%, Ge 31%"}, {"frequency_cm-1": 350, "symmetry": "Bg", "allowed_in": "Raman", "gruneisen_parameter": 0.32, "slope_cm-1_per_GPa": 1.0, "kinetic_energy_and_motion": "O 46%, Ge 36%, Ga 18%"}, {"frequency_cm-1": 351, "symmetry": "Au", "allowed_in": "infrared", "gruneisen_parameter": 1.06, "slope_cm-1_per_GPa": 3.3, "kinetic_energy_and_motion": "O 80%, Ga 15%"}, {"frequency_cm-1": 381, "symmetry": "Bu", "allowed_in": "infrared", "gruneisen_parameter": 0.53, "slope_cm-1_per_GPa": 1.8, "kinetic_energy_and_motion": "O 76%, Ge 21%"}, {"frequency_cm-1": 381, "symmetry": "Bg", "allowed_in": "Raman", "gruneisen_parameter": 0.34, "slope_cm-1_per_GPa": 1.1, "kinetic_energy_and_motion": "O 50%, Ge 48%"}, {"frequency_cm-1": 411, "symmetry": "Ag", "allowed_in": "Raman", "gruneisen_parameter": 0.74, "slope_cm-1_per_GPa": 2.7, "kinetic_energy_and_motion": "O 53%, Ge 39%"}, {"frequency_cm-1": 434, "symmetry": "Ag", "allowed_in": "Raman", "gruneisen_parameter": 0.73, "slope_cm-1_per_GPa": 2.8, "kinetic_energy_and_motion": "O 67%, Ge 26%; stretches Ga–O"}, {"frequency_cm-1": 437, "symmetry": "Bu", "allowed_in": "infrared", "gruneisen_parameter": 0.86, "slope_cm-1_per_GPa": 3.4, "kinetic_energy_and_motion": "O 92%; stretches Ga–O"}, {"frequency_cm-1": 468, "symmetry": "Ag", "allowed_in": "Raman", "gruneisen_parameter": 0.55, "slope_cm-1_per_GPa": 2.3, "kinetic_energy_and_motion": "O 82%; stretches Ga–O"}, {"frequency_cm-1": 469, "symmetry": "Bu", "allowed_in": "infrared", "gruneisen_parameter": 0.63, "slope_cm-1_per_GPa": 2.6, "kinetic_energy_and_motion": "O 81%; stretches Ga–O"}, {"frequency_cm-1": 494, "symmetry": "Au", "allowed_in": "infrared", "gruneisen_parameter": 0.82, "slope_cm-1_per_GPa": 3.6, "kinetic_energy_and_motion": "O 77%, Ga 15%; stretches Ga–O"}, {"frequency_cm-1": 510, "symmetry": "Bg", "allowed_in": "Raman", "gruneisen_parameter": 1.14, "slope_cm-1_per_GPa": 5.2, "kinetic_energy_and_motion": "O 80%; stretches Ga–O"}, {"frequency_cm-1": 520, "symmetry": "Bu", "allowed_in": "infrared", "gruneisen_parameter": 0.78, "slope_cm-1_per_GPa": 3.6, "kinetic_energy_and_motion": "O 73%, Ga 16%"}, {"frequency_cm-1": 538, "symmetry": "Ag", "allowed_in": "Raman", "gruneisen_parameter": 0.81, "slope_cm-1_per_GPa": 3.9, "kinetic_energy_and_motion": "O 72%, Ga 15%; stretches Ga–O"}, {"frequency_cm-1": 554, "symmetry": "Au", "allowed_in": "infrared", "gruneisen_parameter": 0.83, "slope_cm-1_per_GPa": 4.1, "kinetic_energy_and_motion": "O 87%; stretches Ga–O"}, {"frequency_cm-1": 566, "symmetry": "Bg", "allowed_in": "Raman", "gruneisen_parameter": 0.83, "slope_cm-1_per_GPa": 4.2, "kinetic_energy_and_motion": "O 87%; stretches Ga–O"}, {"frequency_cm-1": 572, "symmetry": "Au", "allowed_in": "infrared", "gruneisen_parameter": 1.02, "slope_cm-1_per_GPa": 5.2, "kinetic_energy_and_motion": "O 95%; stretches Ga–O"}, {"frequency_cm-1": 598, "symmetry": "Bg", "allowed_in": "Raman", "gruneisen_parameter": 1.12, "slope_cm-1_per_GPa": 6.0, "kinetic_energy_and_motion": "O 92%; stretches Ga–O"}, {"frequency_cm-1": 677, "symmetry": "Bu", "allowed_in": "infrared", "gruneisen_parameter": 1.13, "slope_cm-1_per_GPa": 6.8, "kinetic_energy_and_motion": "O 86%; stretches Ge–O"}, {"frequency_cm-1": 679, "symmetry": "Ag", "allowed_in": "Raman", "gruneisen_parameter": 1.11, "slope_cm-1_per_GPa": 6.7, "kinetic_energy_and_motion": "O 86%; stretches Ge–O"}, {"frequency_cm-1": 716, "symmetry": "Au", "allowed_in": "infrared", "gruneisen_parameter": 1.07, "slope_cm-1_per_GPa": 6.8, "kinetic_energy_and_motion": "O 91%; stretches Ge–O"}, {"frequency_cm-1": 773, "symmetry": "Bg", "allowed_in": "Raman", "gruneisen_parameter": 0.83, "slope_cm-1_per_GPa": 5.7, "kinetic_energy_and_motion": "O 86%; stretches Ge–O"}, {"frequency_cm-1": 805, "symmetry": "Au", "allowed_in": "infrared", "gruneisen_parameter": 0.96, "slope_cm-1_per_GPa": 6.9, "kinetic_energy_and_motion": "O 93%; stretches Ge–O"}, {"frequency_cm-1": 812, "symmetry": "Bg", "allowed_in": "Raman", "gruneisen_parameter": 0.91, "slope_cm-1_per_GPa": 6.6, "kinetic_energy_and_motion": "O 91%; stretches Ge–O"}, {"frequency_cm-1": 829, "symmetry": "Bu", "allowed_in": "infrared", "gruneisen_parameter": 0.8, "slope_cm-1_per_GPa": 5.9, "kinetic_energy_and_motion": "O 96%; stretches Ge–O and Ga–O"}, {"frequency_cm-1": 830, "symmetry": "Ag", "allowed_in": "Raman", "gruneisen_parameter": 0.86, "slope_cm-1_per_GPa": 6.4, "kinetic_energy_and_motion": "O 90%; stretches Ge–O"}, {"frequency_cm-1": 860, "symmetry": "Au", "allowed_in": "infrared", "gruneisen_parameter": 0.37, "slope_cm-1_per_GPa": 2.8, "kinetic_energy_and_motion": "O 90%; stretches Ge–O and Ga–O"}, {"frequency_cm-1": 872, "symmetry": "Bg", "allowed_in": "Raman", "gruneisen_parameter": 0.44, "slope_cm-1_per_GPa": 3.4, "kinetic_energy_and_motion": "O 91%; stretches Ge–O"}, {"frequency_cm-1": 874, "symmetry": "Ag", "allowed_in": "Raman", "gruneisen_parameter": 0.47, "slope_cm-1_per_GPa": 3.7, "kinetic_energy_and_motion": "O 94%; stretches Ge–O and Ga–O"}, {"frequency_cm-1": 903, "symmetry": "Bu", "allowed_in": "infrared", "gruneisen_parameter": 0.41, "slope_cm-1_per_GPa": 3.3, "kinetic_energy_and_motion": "O 86%; stretches Ge–O"}, {"frequency_cm-1": 1029, "symmetry": "Au", "allowed_in": "infrared", "gruneisen_parameter": 0.83, "slope_cm-1_per_GPa": 7.6, "kinetic_energy_and_motion": "O 94%; stretches Ge–O"}, {"frequency_cm-1": 1051, "symmetry": "Bu", "allowed_in": "infrared", "gruneisen_parameter": 0.79, "slope_cm-1_per_GPa": 7.3, "kinetic_energy_and_motion": "O 93%; stretches Ge–O"}], "bulk_modulus_GPa": 112, "percent_change_of_axes_for_1_percent_of_volume": {"a": 0.21, "b": 0.32, "c": 0.52}}, "structure": {"cell": {"a": 4.984, "b": 9.688, "c": 5.583, "beta": 103.08}, "sites": [["Ga", "4e", 0.3407, 0.1859, 0.6564], ["Ge", "4e", 0.1577, 0.6033, 0.323], ["O", "2a", 0, 0, 0], ["O", "4e", 0.1005, 0.2186, 0.3253], ["O", "4e", 0.3073, 0.5012, 0.1384], ["O", "4e", 0.42, 0.7096, 0.5006]], "relaxed_in": "r²SCAN", "starting_structure": "a calculated one from the Alexandria database"}, "ground_state": {"method": "r²SCAN", "program": "dft", "energy_above_hull_meV_per_atom": 56, "magnetic_order": "none"}, "notes_on_the_results": {"notes": ["Its harmonic spectrum, by frozen waves, has a mode of 32i cm⁻¹ at q = (1/2, 0, 0), so the crystal may distort at 0 K, and all of this is for the undistorted structure.", "The remaining notes are on the crystal's structure and ground state.", "Another structure of this formula, one built by analogy in space group C2/c, lies 20 meV per atom below the crystal."]}, "run_times": {"this_property": ["r²SCAN relaxation in a fixed cell, 7 runs (22 atoms, 144 k-points): from 16 s (2 steps) to 39 s (5 steps) on 16 vCPUs (AMD EPYC), summing to 3.3 min.", "r²SCAN DFPT Γ-point phonons with their ground state, 3 runs (22 atoms, 40 k-points): 28 to 44 s each on 16 vCPUs (AMD EPYC), summing to 1.8 min.", "Together these used 82 vCPU-minutes."]}}